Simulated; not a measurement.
{"formula": "HfB2O5", "space_group": "P2_1/c", "property": "relaxed structure and ground state", "method": {"name": "B3LYP", "program": "dft", "in_general": "The crystal is relaxed with density functional theory in a plane-wave PAW code, using B3LYP, a hybrid functional that was fitted to molecules, with a fifth of exact exchange, with spin. DFT starts from a learned potential's guess (PET-MAD or PET-OMat) where that lies near the starting structure, and from the starting structure too where the guess goes far. A few collinear magnetic orders are tried wherever a moment survives, and the relaxation keeps the starting symmetry unless such an order lowers it. All this is at 0 K, for perfectly ordered crystals, without zero-point energy, spin–orbit coupling, a Hubbard U or long-range dispersion forces. Here r²SCAN relaxes each crystal first and searches its magnetic orders. B3LYP then relaxes it again on a coarser k-mesh, and its energy is corrected to the usual mesh by the change that r²SCAN shows between the two. In HSE06, where we tested it, that leaves an error of about 2 meV per atom in an insulator, and up to 20 in a metal. Where both functionals give a crystal no moments and a gap of over 0.15 eV, and r²SCAN shows that the coarser mesh displaces its structure, that is corrected in the same way."}, "values": {"volume_Å3_per_atom": 8.66, "density_g_per_cm3": 6.72, "formation_energy_eV_per_atom": -3.034, "band_gap_eV": 6.49, "least_direct_gap_eV": 6.62, "magnetic_order": "none"}, "structure": {"cell": {"a": 4.423, "b": 6.941, "c": 9.025, "beta": 90.6}, "sites": [["Hf", "4e", 0.0005, 0.112, 0.1704], ["B", "4e", 0.4665, 0.0874, 0.667], ["B", "4e", 0.471, 0.7303, 0.5761], ["O", "4e", 0.2133, 0.5905, 0.8194], ["O", "4e", 0.2293, 0.5994, 0.5323], ["O", "4e", 0.3097, 0.1548, 0.8086], ["O", "4e", 0.332, 0.6032, 0.1502], ["O", "4e", 0.3517, 0.2226, 0.5558]], "relaxed_in": "B3LYP", "starting_structure": "a calculated one from the Materials Project", "before_relaxation": {"space_group": "P2_1/c", "cell": {"a": 4.373, "b": 6.889, "c": 8.959, "beta": 90.62}, "sites": [["Hf", "4e", 0.0008, 0.1119, 0.1705], ["B", "4e", 0.464, 0.0869, 0.6668], ["B", "4e", 0.4731, 0.7287, 0.5762], ["O", "4e", 0.2123, 0.5904, 0.8201], ["O", "4e", 0.2306, 0.5965, 0.5317], ["O", "4e", 0.3034, 0.155, 0.8086], ["O", "4e", 0.329, 0.6052, 0.1508], ["O", "4e", 0.3464, 0.2224, 0.5553]]}}, "notes_on_the_results": {"notes": ["Relaxed HfB₂O₅: space group P2_1/c, 32 atoms in the primitive cell, 8.66 Å³ per atom, 6.72 g/cm³", "Neighbours: Hf has 8 O at 2.09 to 2.45 Å [1 more O at 3.25 Å]. B1 and B2 have 4 O at 1.42 to 1.53 Å. O1 and O2 have 1 B at 1.42 to 1.45 Å and 2 Hf at 2.09 to 2.27 Å. O3 has 2 B at 1.51 and 1.53 Å (113° apart) and 2 Hf at 2.31 and 2.45 Å. O4 and O5 have 2 B at 1.46 to 1.47 Å (121 to 126° apart) and 1 Hf at 2.20 Å. The shortest Hf–Hf distance is 3.45 Å.", "Formation energy: −3.034 eV per atom, from hcp Hf (space group P6_3/mmc), α-rhombohedral B (space group R-3m) and O₂ molecules.", "Magnetism: no moments.", "r²SCAN had relaxed the crystal to 8.49 Å³ per atom.", "Band gap (B3LYP): 6.49 eV, indirect, from the zone-boundary point k = (0.5, 0, 0) to Γ. The least direct gap is 6.62 eV, at a point near k = (0.03, 0.23, −0.1). On this structure r²SCAN's gap is 4.94 eV, and its least direct gap is 5.07 eV. Here k is in the reciprocal axes of the conventional cell."]}, "run_times": {"this_calculation": ["The learned potential PET-MAD, first guess at the structure, which DFT may not use (32 atoms): 17 s on 4 vCPUs (Intel Xeon).", "r²SCAN single point, 3 runs (32 atoms): from 6 s (36 k-points, spin-polarised) to 29 s (144 k-points) on 16 vCPUs, summing to 52 s.", "r²SCAN single point (32 atoms, 18 k-points): 7 s on 4 vCPUs (AMD EPYC).", "r²SCAN relaxation (32 atoms, 36 k-points, 5 steps): 6 s on 16 vCPUs (AMD EPYC).", "B3LYP relaxation (32 atoms, 18 k-points, 6 steps): 68 s on 16 vCPUs (AMD EPYC).", "r²SCAN single point with band energies, 3 runs (32 atoms, 36 k-points): from 6 s (bands at 17 k-points) to 20 s (bands at 36 k-points) on 16 vCPUs, summing to 38 s.", "B3LYP single point with band energies (32 atoms, 24 k-points, bands at 3 k-points): 87 s on 16 vCPUs (AMD EPYC).", "Together these used 69 vCPU-minutes."]}}